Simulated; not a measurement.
{"formula": "MnIn2Se3S", "space_group": "P1", "property": "band gap and magnetic moments under pressure", "method": {"name": "r²SCAN+rVV10, from cells of slightly less and more volume with the shape and atoms relaxed, at 0 K", "program": "dft", "known_error": "In our tests of r²SCAN on nine mostly stiff crystals without moments, the gap's dE/d ln V was on average 1.0 eV from the measured one and its dE/dP 7 meV per GPa, though a soft crystal's error per GPa can be many times that, and those tests say nothing of a magnet's slopes."}, "notes": ["The remaining notes are on the crystal's structure and ground state.", "Without a U, the gap in r²SCAN+rVV10 of a compound with moments on an open d shell can be several times too narrow.", "r²SCAN+rVV10 can choose the wrong magnetic order, or give one to a crystal that really has none."], "caution": "Some of these results are doubtful; see the notes after them.", "structure": {"cell": {"a": 5.716, "b": 5.747, "c": 6.998, "alpha": 65.81, "beta": 66.05, "gamma": 89.72}, "sites": [["Mn", "1a", 0, 0, 0], ["In", "1a", 0.2412, 0.7553, 0.5105], ["In", "1a", 0.4861, 0.5055, 0.0067], ["Se", "1a", 0.0746, 0.1372, 0.2755], ["Se", "1a", 0.6351, 0.6019, 0.2749], ["Se", "1a", 0.8556, 0.3611, 0.7379], ["S", "1a", 0.3727, 0.8924, 0.7531]], "relaxed_in": "r²SCAN+rVV10", "starting_structure": "a calculated one from the Open Quantum Materials Database"}, "values": {"gap_slope_with_pressure_meV_per_GPa": 10.1, "gap_slope_with_log_volume_eV": -0.35, "least_direct_gap_slope_with_log_volume_eV": -0.35, "log_moment_slope_with_log_volume": 0.05, "hydrostatic_bulk_modulus_GPa": 34.2}, "ground_state": {"method": "r²SCAN+rVV10", "program": "dft", "energy_above_hull_meV_per_atom": 24, "band_gap_eV": 1.5, "magnetic_order": "antiferromagnetic"}, "notes_on_the_results": {"notes": ["With 2% less and more volume (steps of 0.02 in ln V), and the shape and atoms relaxed, in the same magnetic order, the pressure changes by +0.72 and −0.65 GPa, which is a bulk modulus of 34.2 GPa. Each 1% of volume changes a by 0.37%, b by 0.36% and c by 0.27%, and the angles too.", "The r²SCAN+rVV10 gap changes by +5 meV when squeezed and by −9 meV when stretched, so dE/d ln V is −0.35 eV and dE/dP is 10.1 meV per GPa. The two sides differ, so that slope is rough.", "The gap stays direct, so the least direct gap has nearly the same slope.", "The integral of the spin density's size, which is 0.71 μB per atom, changes by −0.10% when squeezed and by +0.10% when stretched, so d ln m/d ln V is 0.05.", "A slope of under 1 eV in the volume is within the method's error, so even its sign is unsure."]}, "run_times": {"this_property": ["r²SCAN+rVV10 relaxation in a fixed cell, 9 runs (14 atoms, 120 k-points, spin-polarised): from 35 s (1 step) to 80 s (4 steps) on 16 vCPUs (AMD EPYC), summing to 9.7 min.", "r²SCAN+rVV10 single point with band energies, 3 runs (14 atoms, 120 k-points, spin-polarised): from 43 s (bands at 61 k-points) to 58 s (bands at 76 k-points) on 16 vCPUs (AMD EPYC), summing to 2.5 min.", "Together these used 3.3 vCPU-hours."]}}